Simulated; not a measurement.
{"formula": "Os", "space_group": "P6_3/mmc", "property": "the elastic constants, and the bulk, shear and Young's moduli", "method": {"name": "small strains, starting from the crystal as relaxed in SCAN", "program": "VASP 6.6.1", "run_in": "SCAN", "as_run": ["VASP strained the relaxed crystal, in SCAN."], "in_general": "The cell is strained slightly along each independent direction, its atoms are relaxed, and the elastic constants are read from the stresses, in the ground state's own method and magnetic order. The moduli are Hill's means for a dense polycrystal at 0 K. They say how a perfect crystal gives at first, and nothing of when it yields or breaks. Our DFT code, VASP or ABINIT gives the forces and stresses, and our own scripts fit the constants to them. Outside our DFT code they also relax the atoms, and they correct VASP's stress for its cutoff."}, "notes": ["VASP strained the relaxed crystal, in SCAN."], "structure": {"cell": {"a": 2.717, "c": 4.279}, "sites": [["Os", "2c", "1/3", "2/3", 0.25]], "relaxed_in": "SCAN", "starting_structure": "a measured one from the Crystallography Open Database"}, "values": {"bulk_modulus_in_GPa": 465, "shear_modulus_in_GPa": 301, "Young's_modulus_in_GPa": 742}, "notes_on_the_results": {"notes": ["Elastic constants in GPa (atoms relaxed under strains of about 2%, x along a and y in the plane of a and b): C₁₁ = 843, C₁₂ = 259, C₁₃ = 261, C₃₃ = 949, C₄₄ = 298.", "A polycrystal, by Hill's mean: bulk modulus 465 GPa, shear modulus 301 GPa, Young's modulus 742 GPa, Poisson's ratio 0.23."]}, "run_times": {"this_calculation": ["The learned potential PET-OMat, finite-difference Hessian to precondition DFT's relaxation, 4 runs (2 atoms): 1 to 9 s each on 4 vCPUs (Intel Xeon), summing to 19 s.", "VASP, SCAN relaxation in a fixed cell for the elastic constants, 2 runs (2 atoms, 17,100 k-points, 1 step): 81 to 84 s each on 16 vCPUs (AMD EPYC).", "VASP, SCAN relaxation in a fixed cell for the elastic constants, 2 runs (2 atoms, 17,100 k-points, 2 steps): 6.5 to 6.6 min each on 32 vCPUs.", "Together these used 7.8 vCPU-hours."]}}